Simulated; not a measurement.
{"formula": "KMgFe(PO4)2", "space_group": "P2_1/c", "property": "orbital make-up of the electronic states", "method": {"name": "r²SCAN+U (U = 2.5 eV on Fe), with Löwdin's projections of the states", "program": "our DFT code", "known_error": "In our tests on eleven compounds of Cr to Ni, VASP's U, which acts on other orbitals than our DFT code's, gave the d states 1 to 9 points more of the valence edge, in one made the lowest empty state another band's, and moved the d states' centre up by up to 0.4 eV and the anion's p down by up to 0.6 in the five where those were compared, while another choice of orbitals often changes a share by 10 to 60% of itself."}, "notes": ["Our DFT code projects the states on free atoms' orbitals, made orthogonal by Löwdin's method, and our own script averages over energy, so counts and shares are approximate.", "A shell's centre is the mean energy of the middle 80% of its filled states, over all its element's atoms, and its marks are the means around their 10% and 90% points. Its count includes its share of the bonds, so a formally empty shell has one too.", "What a shell has below the lowest energy that is counted, as in the 2s bands of N, O and F, is left out, so its count can be short.", "Energies are from the valence-band top, and states are counted down to −12 eV, or −17 for K 3p. A shell may have gaps between its marks, so its centre is a mean and needn't be a level. Weight in a distant band can pull a mark far out, and the centre too.", "The U lowers the filled states of the shell that it acts on and raises the empty ones, so these figures depend on its size.", "The shares of the highest filled and the lowest empty state are means over any states that are degenerate with them. Those within 0.3 eV can differ, since a flatter band nearby can outweigh that state.", "The rest of the states lies in shells that aren't named, such as most elements' outer s, or in no orbital, as between the atoms. Most metals' empty p shells aren't projected on, so their neighbours' counts and shares take in part of that weight.", "The remaining notes are on the crystal's structure and ground state.", "In our tests on oxides, the gap in r²SCAN with a U missed measured ones by 0.5 eV on average, and was about as often too wide as too narrow.", "r²SCAN+U can choose the wrong magnetic order, or give one to a crystal that really has none."], "structure": {"cell": {"a": 5.177, "b": 14.526, "c": 9.21, "beta": 104.98}, "sites": [["K", "4e", 0.1717, 0.1784, 0.321], ["Mg", "4e", 0.2414, 0.0487, 0.9667], ["Fe", "4e", 0.2277, 0.6283, 0.8837], ["P", "4e", 0.2566, 0.6728, 0.5371], ["P", "4e", 0.3086, 0.007, 0.6808], ["O", "4e", 0.0597, 0.0491, 0.7243], ["O", "4e", 0.0879, 0.5869, 0.4716], ["O", "4e", 0.1143, 0.7438, 0.9452], ["O", "4e", 0.2272, 0.581, 0.0898], ["O", "4e", 0.2376, 0.6896, 0.6987], ["O", "4e", 0.4166, 0.0781, 0.5875], ["O", "4e", 0.454, 0.166, 0.9701], ["O", "4e", 0.499, 0.0118, 0.1661]], "relaxed_in": "r²SCAN+U (U = 2.5 eV on Fe)", "starting_structure": "a calculated one from the Materials Project"}, "values": {"filled_shells": {"K 3p": {"electrons_per_atom": 6.0, "centre_eV": -11.14, "lower_mark_eV": -11.2, "upper_mark_eV": -11.1}, "Fe 3d": {"electrons_per_atom": 5.6, "centre_eV": -5.61, "lower_mark_eV": -7.7, "upper_mark_eV": -1.8}, "P 3p": {"electrons_per_atom": 1.0, "centre_eV": -5.01, "lower_mark_eV": -6.6, "upper_mark_eV": -2.5}, "O 2p": {"electrons_per_atom": 5.1, "centre_eV": -2.79, "lower_mark_eV": -6.5, "upper_mark_eV": -0.5}}, "shares_within_0.3_eV_of_the_valence_band_top_percent": {"O 2p": 93, "Fe 3d": 5, "the rest": 2}, "shares_within_0.3_eV_of_the_conduction_band_bottom_percent": {"Fe 3d": 86, "O 2p": 10, "P 3p": 1, "the rest": 2}, "shares_of_the_highest_filled_state_percent": {"O 2p": 95, "Fe 3d": 3, "the rest": 1}, "shares_of_the_lowest_empty_state_percent": {"Fe 3d": 89, "O 2p": 8, "P 3p": 1, "the rest": 1}}, "ground_state": {"method": "r²SCAN+U", "program": "our DFT code", "energy_above_hull_meV_per_atom": 0, "magnetic_order": "antiferromagnetic"}, "notes_on_the_results": {"notes": ["The highest energy at which K 3p holds most of the states is −11.09 eV, and the next band begins 2.35 eV above that."]}, "run_times": {"this_property": ["Our DFT code, r²SCAN+U single point with density of states (52 atoms, 45 k-points, 308-point k-mesh for the density of states, spin-polarised): 12 min on 16 vCPUs (AMD EPYC)."]}}